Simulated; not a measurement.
{"formula": "CaBe2P2", "space_group": "P-3m1", "property": "elastic stiffness", "method": {"name": "r²SCAN, from the stresses under strains of about 1% with the atoms relaxed, at 0 K", "program": "dft", "known_error": "In our tests of r²SCAN on semiconductors and insulators without moments, the bulk modulus was typically 6% from the measured one (167 crystals), and the shear modulus 4%, mostly too high (57)."}, "notes": ["The constants are the independent ones, in Voigt's notation, with x along a and y in the plane of a and b.", "The first three moduli are a polycrystal's, as Hill's means of Reuss's and Voigt's bounds, and they give the sound speeds and the Debye temperature. The hydrostatic bulk modulus is a single crystal's, in the limit of zero pressure. The minimum conductivity is Cahill's estimate of what vibrations alone would carry in the same solid fully disordered, at high temperature, and isn't the crystal's.", "An elastically stable crystal can still have unstable vibrations."], "values": {"bulk_modulus_GPa": 85.2, "shear_modulus_GPa": 65.5, "young_modulus_GPa": 156, "poisson_ratio": 0.19, "elastically_stable": true, "elastic_constants_GPa": {"C11": 185, "C12": 32.2, "C13": 37.3, "C33": 182, "C44": 56.5, "C14": 15.3}, "density_g_per_cm3": 2.49, "hydrostatic_bulk_modulus_GPa": 85.2, "bulk_modulus_bounds_GPa": [85.2, 85.2], "shear_modulus_bounds_GPa": [63.4, 67.7], "universal_anisotropy_index": 0.33, "bulk_over_shear_modulus": 1.3, "young_moduli_along_x_y_z_GPa": [169, 169, 170], "linear_compressibilities_along_x_y_z_per_TPa": [3.93, 3.93, 3.88], "longitudinal_sound_speed_km_per_s": 8.33, "transverse_sound_speed_km_per_s": 5.13, "mean_sound_speed_km_per_s": 5.66, "debye_temperature_K": 669, "minimum_lattice_thermal_conductivity_W_per_m_K": 1.6}, "structure": {"cell": {"a": 3.742, "c": 6.604}, "sites": [["Ca", "1a", 0, 0, 0], ["Be", "2d", "1/3", "2/3", 0.3777], ["P", "2d", "1/3", "2/3", 0.7158]], "relaxed_in": "r²SCAN", "starting_structure": "a calculated one from the Materials Project"}, "ground_state": {"method": "r²SCAN", "program": "dft", "energy_above_hull_meV_per_atom": 0, "magnetic_order": "none"}, "notes_on_the_results": {"notes": ["The remaining notes are on the crystal's structure and ground state.", "At its size, the gap in r²SCAN is typically 20 to 40% too narrow, by our tests, and can be under half the real one."]}, "run_times": {"this_property": ["r²SCAN relaxation in a fixed cell for the elastic constants, 4 runs (5 atoms, 288 k-points): from 9 s (2 steps) to 12 s (4 steps) on 4 vCPUs (AMD EPYC), summing to 43 s."]}}